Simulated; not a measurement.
{"title": "Rh dissolved in Ta₂C", "series": ["Guests in Ta₂C, between the sites", "Guests in Ta₂C, on the C site", "Guests in Ta₂C, on the Ta site", "Rh in conducting carbides, between the sites", "Rh in conducting carbides, on a metal's site", "Rh in conducting carbides, on a non-metal's site"], "method": "Plane-wave PAW DFT in our DFT code, in a neutral periodic cell of the ideal crystal, of fixed size, at 0 K, with no zero-point energy or spin–orbit coupling. The learned potential PET-OMat-S 1.0 proposed starting structures, and gives none of the values. r²SCAN relaxed them with quicker settings: a 2×2×2 k-mesh, a smearing of 0.2 eV, coarser grids, larger cores for a host's late metals, and plane waves that fade out around 390 eV. r²SCAN's energies are single points at those structures, on a 6×6×6 mesh (interpolated from a coarser one) with that cutoff at 450 eV and a search for lower electronic and magnetic states, and are extrapolated from a smearing of 0.1 eV to none. PBEsol, RPBE and optB86b-vdW gave single points on the coarse mesh, with spin only where r²SCAN has moments and with those structures stretched to each one's own lattice, and take r²SCAN's correction for the mesh. Tantalum has 13 valence electrons.", "definitions": "A solution energy is that of putting one guest atom in the crystal, and is positive where that costs energy. The guest comes from face-centred cubic Rh. A removed host atom goes to a reservoir at either of two limits. Each is where the host meets that pure element (body-centred cubic Ta; diamond) or, if that comes first, where the other element's vacancies cost nothing. Each method has its own limits, which are named as in r²SCAN. These are outer bounds, which ignore antisites, the host's other compounds and any that the guest would form. A relaxation volume is by how much the defect would swell the crystal at a fixed shape (which the bulk modulus also assumes), from the cell's pressure. The strain energy is roughly what that swelling would take off the solution energy, and hasn't been taken off. A route's highest saddle includes the making of any vacancy, and so is its activation energy in equilibrium, along its easiest direction. Routes and sites that aren't listed aren't compared, and may be lower.", "known_errors": "These solution energies haven't been checked against measurements. Interstitials' barriers in compounds haven't been checked against measurements. In compounds, activation energies were on average 51% off the measured ones, and 9 of 10 were too high. That misses our mark for the values. In tests, a final mesh 1.6 times as dense moved 9 solution energies by 0.03 eV on average (0.9% of their size, and 0.06 eV at most). Cells of twice the size moved 15 solution energies by 0.05 eV on average (1.4% of their size, and 0.19 eV at most). VASP in our DFT code's place moved 9 solution energies by 0.01 eV on average (0.3% of their size, and 0.03 eV at most).", "host": {"name": "Ta₂C", "structure": "anti-CdI₂ type", "space_group": "P-3m1 (164)", "r²SCAN lattice constants, Å": [3.11, 3.11, 4.942], "r²SCAN bulk modulus, GPa": 270, "supercell": "108 sites, at least 11.85 Å from their images", "formation energy, eV per atom": {"r²SCAN": -0.73, "PBEsol": -0.67, "RPBE": -0.66, "optB86b-vdW": -0.66}, "r²SCAN mean Bader charges, e": {"Ta": 1.0, "C": -2.01}, "r²SCAN chemical potentials, in eV from the pure elements'": {"Ta-rich": {"Ta": 0.0, "C": -2.19}, "C-rich": {"Ta": -1.1, "C": 0.0}}}, "sites": {"on the Ta site": {"solution energy, eV": {"against pure Ta": {"r²SCAN": 2.02, "PBEsol": 1.78, "RPBE": 1.81, "optB86b-vdW": 1.8}, "Ta-rich": {"r²SCAN": 2.02, "PBEsol": 1.78, "RPBE": 1.81, "optB86b-vdW": 1.8}, "C-rich": {"r²SCAN": 0.93, "PBEsol": 0.78, "RPBE": 0.82, "optB86b-vdW": 0.81}}, "agreement": "r²SCAN, PBEsol, RPBE and optB86b-vdW put its value against pure Ta from 1.78 to 2.02 eV, a spread of 12% of r²SCAN's value.", "in r²SCAN": {"guest's nearest atoms' distances, Å": {"C": [2.22, 2.22, 2.22]}, "guest's Bader charge, e": -0.49, "guest's Bader volume, Å³": 17.6, "guest's moment, μB": 0.0, "relaxation volume, Å³": -3.0, "those distances in the perfect crystal, Å": {"C": [2.19, 2.19, 2.19]}, "guest's distance from the site, Å": 0.01, "largest move of a host atom, Å": 0.04, "strain energy of the fixed cell, eV": 0.01, "atoms around the guest (x y z from it, Å)": "C -1.58 -0.91 1.26; C 0.00 1.83 1.26; C 1.58 -0.91 1.26; Ta -1.54 0.89 -2.44; Ta 0.00 -1.78 -2.44; Ta 1.54 0.89 -2.44; Ta -1.53 0.88 2.48; Ta 0.00 -1.77 2.48; Ta 1.53 0.88 2.48; Ta -1.55 -2.66 0.00; Ta 1.53 2.67 0.00; Ta -3.08 -0.01 0.00; Ta -1.53 2.67 0.00; Ta 1.55 -2.66 0.00; Ta 3.08 -0.01 0.00"}}, "on the C site": {"solution energy, eV": {"against pure C": {"r²SCAN": 6.47, "PBEsol": 6.32, "RPBE": 6.08, "optB86b-vdW": 6.25}, "Ta-rich": {"r²SCAN": 4.28, "PBEsol": 4.32, "RPBE": 4.09, "optB86b-vdW": 4.26}, "C-rich": {"r²SCAN": 6.47, "PBEsol": 6.32, "RPBE": 6.08, "optB86b-vdW": 6.25}}, "agreement": "r²SCAN, PBEsol, RPBE and optB86b-vdW put its value against pure C from 6.08 to 6.47 eV, a spread of 6% of r²SCAN's value.", "in r²SCAN": {"guest's nearest atoms' distances, Å": {"Ta": [2.29, 2.29, 2.29]}, "guest's Bader charge, e": -1.64, "guest's Bader volume, Å³": 19.1, "guest's moment, μB": 0.0, "relaxation volume, Å³": 16.3, "those distances in the perfect crystal, Å": {"Ta": [2.19, 2.19, 2.19, 2.19, 2.19, 2.19]}, "guest's distance from the site, Å": 1.23, "largest move of a host atom, Å": 0.5, "strain energy of the fixed cell, eV": 0.15, "atoms around the guest (x y z from it, Å)": "Ta 1.98 -1.14 0.10; Ta -1.98 -1.14 0.10; Ta 0.00 2.29 0.10; Ta 0.00 -1.80 -2.41; Ta -1.56 0.90 -2.41; Ta 1.56 0.90 -2.41; Ta 0.00 -1.78 2.45; Ta -1.54 0.89 2.45; Ta 1.54 0.89 2.45; C -1.59 -2.75 -1.23; C 1.59 -2.75 -1.23; C -3.18 0.00 -1.24; C 3.18 0.00 -1.23; C -1.59 2.76 -1.23; C 1.59 2.76 -1.23"}}, "added, as an interstitial": {"solution energy, eV": {"r²SCAN": 5.25, "PBEsol": 4.92, "RPBE": 4.93, "optB86b-vdW": 4.91}, "agreement": "r²SCAN, PBEsol, RPBE and optB86b-vdW put it from 4.91 to 5.25 eV, a spread of 6% of r²SCAN's value.", "in r²SCAN": {"form": "The guest lies off the sites, 1.3 Å from the nearest. Empty or shared site: C (1.3 Å from the guest). An atom of C (3.6 Å from the guest) lies off the sites, 2.14 Å from an atom of Ta.", "guest's nearest atoms' distances, Å": {"Ta": [2.29, 2.29, 2.29]}, "guest's Bader charge, e": -1.67, "guest's Bader volume, Å³": 19.0, "guest's moment, μB": 0.0, "relaxation volume, Å³": 19.3, "atoms around the guest (x y z from it, Å)": "Ta 1.98 -1.14 0.03; Ta 0.00 2.29 0.03; Ta -1.98 -1.14 0.03; Ta 0.00 -1.78 2.38; Ta -1.54 0.89 2.38; Ta 1.54 0.89 2.38; Ta 0.00 -1.79 -2.44; Ta 1.55 0.89 -2.44; Ta -1.55 0.89 -2.44; C -1.60 -2.76 -1.29; C 1.60 -2.76 -1.29; C 3.19 0.00 -1.29; C 1.59 2.77 -1.29; C -3.20 0.00 -1.29; C -1.59 2.77 -1.29", "strain energy of the fixed cell, eV": 0.21}}}, "compared": {"Ta-rich": {"lowest of these sites": {"r²SCAN": "Ta site", "PBEsol": "Ta site", "RPBE": "Ta site", "optB86b-vdW": "Ta site"}, "each route's highest saddle over the guest on its lowest site, eV": {"as an interstitial": {"r²SCAN": 6.54, "PBEsol": 6.63, "RPBE": 6.42, "optB86b-vdW": 6.49}, "by Ta vacancies": {"r²SCAN": 8.02, "PBEsol": 8.36, "RPBE": 7.7, "optB86b-vdW": 8.01}}, "lowest of these routes": {"r²SCAN": "as an interstitial", "PBEsol": "as an interstitial", "RPBE": "as an interstitial", "optB86b-vdW": "as an interstitial"}}, "C-rich": {"lowest of these sites": {"r²SCAN": "Ta site", "PBEsol": "Ta site", "RPBE": "Ta site", "optB86b-vdW": "Ta site"}, "each route's highest saddle over the guest on its lowest site, eV": {"as an interstitial": {"r²SCAN": 7.64, "PBEsol": 7.63, "RPBE": 7.41, "optB86b-vdW": 7.49}, "by Ta vacancies": {"r²SCAN": 6.93, "PBEsol": 7.36, "RPBE": 6.7, "optB86b-vdW": 7.02}}, "lowest of these routes": {"r²SCAN": "by Ta vacancies", "PBEsol": "by Ta vacancies", "RPBE": "by Ta vacancies", "optB86b-vdW": "by Ta vacancies"}}}, "run_times": ["r²SCAN relaxation of the perfect supercell, in our DFT code (108 atoms): 64 s on 16 vCPUs (AMD EPYC).", "r²SCAN single points at the full cutoff, on the fine mesh with a search for lower electronic states, and on the coarse mesh, in our DFT code (108 atoms): 654 s on 16 vCPUs (AMD EPYC).", "single points in PBEsol, RPBE, optB86b-vdW, in our DFT code (108 atoms): 95 s on 8 vCPUs (AMD EPYC).", "relaxations of a reference crystal or molecule in each functional, in our DFT code, 8 runs (1 to 8 atoms): 5 to 25 s each on 8 vCPUs (AMD EPYC).", "a search for single sites' forms with the learned potential PET-OMat-S 1.0, which only proposes structures, 2 runs (108 atoms): 60 to 141 s each on 4 vCPUs (AMD EPYC).", "r²SCAN relaxations of one site, in our DFT code, 2 runs (108 atoms): 395 to 470 s each on 8 vCPUs (AMD EPYC 9755, Intel Xeon Platinum 8488C).", "r²SCAN single points at the full cutoff, on the fine mesh with a search for lower electronic states, and on the coarse mesh, in our DFT code, 5 runs (108 to 109 atoms): 31 to 46 s each on one H100.", "single points in PBEsol, RPBE, optB86b-vdW, in our DFT code, 3 runs (108 to 109 atoms): 15 to 18 s each on one H100.", "a search for forms and paths with the learned potential PET-OMat-S 1.0, which only proposes structures, 2 runs (109 atoms): 1,476 to 2,151 s each on 8 vCPUs (AMD EPYC).", "a stretch of the search for the lowest path, which is many r²SCAN relaxations and elastic bands, in our DFT code, 2 runs (109 atoms): 268 to 491 s each on one H100.", "a search for forms and paths with the learned potential PET-MAD-S 1.6, which only proposes structures (109 atoms): 3,006 s on 8 vCPUs (AMD EPYC)."]}